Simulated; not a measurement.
{"formula": "NaIBr4", "space_group": "C2/c", "property": "orbital make-up of the electronic states", "method": {"name": "r²SCAN+rVV10, with Löwdin's projections of the states", "program": "our DFT code", "known_error": "In our tests on 61 crystals, our DFT code and VASP agreed within 0.05 eV on a centre and 1 point on a share nine times in ten, but another choice of orbitals often changes a share by 10 to 60% of itself, and typically moves a centre by 0.1 eV, or by 0.3 for an early metal's d and 0.7 for a metal's p."}, "notes": ["Our DFT code projects the states on free atoms' orbitals, made orthogonal by Löwdin's method, and our own script averages over energy, so counts and shares are approximate.", "A shell's centre is the mean energy of the middle 80% of its filled states, over all its element's atoms, and its marks are the means around their 10% and 90% points. Its count includes its share of the bonds, so a formally empty shell has one too.", "Energies are from the valence-band top, and states are counted down to −17 eV. A shell may have gaps between its marks, so its centre is a mean and needn't be a level. Weight in a distant band can pull a mark far out, and the centre too.", "The shares of the highest filled and the lowest empty state are means over any states that are degenerate with them. Those within 0.3 eV can differ, since a flatter band nearby can outweigh that state.", "The rest of the states lies in shells that aren't named, such as most elements' outer s, or in no orbital, as between the atoms. Most metals' empty p shells aren't projected on, so their neighbours' counts and shares take in part of that weight.", "These states are calculated without spin–orbit coupling, which would split Br 4p and I 5p.", "The remaining notes are on the crystal's structure and ground state.", "The gap of a halide in r²SCAN+rVV10 is typically 25 to 35% too narrow, by our tests.", "With spin–orbit coupling a gap in r²SCAN+rVV10 is usually too narrow, so it needn't be nearer the real one than the gap without."], "caution": "The crystal's structure or ground state is in some doubt; see the notes after the results.", "structure": {"cell": {"a": 8.027, "b": 14.82, "c": 7.883, "beta": 118.96}, "sites": [["Na", "4e", 0, 0.0607, 0.25], ["I", "4e", 0, 0.5654, 0.25], ["Br", "8f", 0.2383, 0.0685, 0.6841], ["Br", "8f", 0.2499, 0.1915, 0.2119]], "relaxed_in": "r²SCAN+rVV10", "starting_structure": "a calculated one from the Open Quantum Materials Database"}, "values": {"filled_shells": {"I 5p": {"electrons_per_atom": 4.2, "centre_eV": null, "lower_mark_eV": null, "upper_mark_eV": -0.4}, "Br 4p": {"electrons_per_atom": 5.4, "centre_eV": -1.5, "lower_mark_eV": -3.8, "upper_mark_eV": -0.6}}, "shares_within_0.3_eV_of_the_valence_band_top_percent": {"Br 4p": 71, "I 5p": 28, "the rest": 1}, "shares_within_0.3_eV_of_the_conduction_band_bottom_percent": {"Br 4p": 51, "I 5p": 44, "the rest": 5}, "shares_of_the_highest_filled_state_percent": {"Br 4p": 71, "I 5p": 28, "the rest": 1}, "shares_of_the_lowest_empty_state_percent": {"Br 4p": 49, "I 5p": 45, "the rest": 6}}, "ground_state": {"method": "r²SCAN+rVV10", "program": "our DFT code", "energy_above_hull_meV_per_atom": 20, "magnetic_order": "none"}, "notes_on_the_results": {"notes": ["Part of I 5p lies far down, among the s bands, which pull its lower mark down to −7.1 eV, and can pull its centre too, which comes out at −3.70 eV, so neither is given as a value.", "The remaining notes are on the crystal's structure and ground state.", "The crystal's relaxation moved far from the starting structure."]}, "run_times": {"this_property": ["Our DFT code, r²SCAN+rVV10 single point with density of states (12 atoms, 4×4×4 k-mesh, 648-point k-mesh for the density of states): 29 s on 16 vCPUs (AMD EPYC)."]}}